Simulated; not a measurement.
{"formula": "BiPd2Te3", "space_group": "P-3m1", "property": "relaxed structure and formation energy", "method": {"name": "r²SCAN+rVV10", "program": "dft"}, "notes": ["A learned potential took the relaxation's first steps, and DFT finished it. No distortion of lower symmetry was looked for, except any that an order of spins or orbitals brings, so the crystal may be unstable against one.", "The hull is built from a list of measured and predicted phases of these elements, in the same method. Most of those were relaxed by a learned potential and then loosely by DFT, which in a few left the potential's cell as it was.", "In our tests the cohesive energies of 22 transition metals missed by 0.4 eV per atom on average, and a compound carries its elements' errors in proportion.", "Without spin–orbit coupling, which lowers free atoms of Tl, Pb, Bi and Po, the cohesive energy is too high.", "The states at the Fermi level are averaged over about 0.1 eV.", "A label such as Pd1 counts that element's sites, in the structure's order.", "Our list of phases has no other structure of this formula, so none was compared."], "structure": {"cell": {"a": 8.133, "c": 5.26}, "sites": [["Bi", "2d", "1/3", "2/3", 0.3029], ["Pd", "1a", 0, 0, 0], ["Pd", "3e", 0.5, 0, 0], ["Te", "6i", 0.1719, 0.8281, 0.7458]], "relaxed_in": "r²SCAN+rVV10", "before_relaxation": {"source": "a calculated one from the Alexandria database", "space_group": "P-3m1", "cell": {"a": 8.236, "c": 5.306}, "sites": [["Bi", "2d", "1/3", "2/3", 0.3039], ["Pd", "1a", 0, 0, 0], ["Pd", "3e", 0.5, 0, 0], ["Te", "6i", 0.1722, 0.8278, 0.7487]]}}, "values": {"formation_energy_eV_per_atom": -0.333, "energy_above_hull_meV_per_atom": 22, "cohesive_energy_eV_per_atom": 3.49, "band_gap_eV": 0.0, "states_at_fermi_level_per_eV_per_atom": 0.51, "unenhanced_sommerfeld_coefficient_mJ_per_K2_per_mol_of_atoms": 1.2, "density_g_per_cm3": 8.87, "volume_Å3_per_atom": 25.11, "magnetic_order": "none", "formation_energy_with_spin_orbit_eV_per_atom": -0.324, "band_gap_with_spin_orbit_eV": 0.0, "states_at_fermi_level_with_spin_orbit_per_eV_per_atom": 0.44, "dimensions_of_bonding": 3, "is_polar": false, "nearest_neighbours_Å": {"Pd–Te": 2.67, "Bi–Pd": 2.84}, "neighbours": {"Bi": "3 Pd at 2.84 Å and 3 Te at 3.26 Å [3 more Te at 3.71 Å]", "Pd1": "6 Te at 2.77 Å [PdTe₆ octahedron, angles 81 to 99°]", "Pd2": "4 Te at 2.67 Å and 2 Bi at 2.84 Å", "Te": "3 Pd (2 at 2.67 and 1 at 2.77 Å) and 1 Bi at 3.26 Å"}, "lowest_mixture_of_other_formulas": [{"formula": "PdTe2", "space_group": "P-3m1", "share_of_atoms": 0.5, "formation_energy_eV_per_atom": -0.349, "structure_is_from": "the Materials Project"}, {"formula": "BiPdTe", "space_group": "P2_13", "share_of_atoms": 0.5, "formation_energy_eV_per_atom": -0.362, "structure_is_from": "the Materials Project"}], "energy_above_that_mixture_meV_per_atom": 22}, "notes_on_the_results": {"notes": ["The values with spin–orbit coupling rest on a further run, with no atom moved. All the others leave it out. The coupling's change in the states at the Fermi level is only rough, above all near a band's edge, since its tetrahedra aren't corrected for the bands' curvature.", "Through its 3 Te, Bi shares edges with 3 Pd, and corners with 3 Pd. Through its 6 Te, Pd1 shares edges with 6 Pd, and corners with 6 Bi. Through its 4 Te, Pd2 shares edges with 2 Bi and 2 Pd, and corners with 4 Pd (Pd–Te–Pd 99°).", "The formation energy is relative to rhombohedral Bi, fcc Pd (ferromagnetic in r²SCAN+rVV10, unlike the real metal; the moments lower that metal by about 10 meV per Pd atom) and trigonal Te.", "The relaxed crystal is itself among the listed phases, one from Alexandria.", "No lower state came from starting with parallel spins."], "on_the_method": {"known_error": "On compounds with a large volume per atom in our tests, it missed measured formation enthalpies by 0.06 eV per atom and volumes by 1.7% on average. Its competing phases and elements may have used any of our builds. Put on one zero, their energies agreed within 0.13 meV per atom in nine of ten, but about one magnetic run in fifty ended in another state."}}, "run_times": {"relaxation_and_ground_state": ["The learned potential PET-MAD, first guess at the structure, which DFT may not use (12 atoms): 9 s on 4 vCPUs (Intel Xeon).", "r²SCAN+rVV10 single point, 5 runs (12 atoms): from 14 s (144 k-points, light settings) to 55 s (144 k-points, spin-polarised, light settings) on 4 vCPUs, summing to 2.5 min.", "r²SCAN+rVV10 relaxation (12 atoms, 175 k-points, 7 steps): 49 s on 4 vCPUs (Intel Xeon 6975P-C).", "r²SCAN+rVV10 single point with band energies (12 atoms, 180 k-points, bands at 123 k-points): 66 s on 4 vCPUs (Intel Xeon 6975P-C).", "r²SCAN+rVV10 single point with density of states (12 atoms, 72 k-points, 576-point k-mesh for the density of states): 95 s on 4 vCPUs (AMD EPYC 7R43).", "r²SCAN+rVV10+SOC single point with density of states (12 atoms, 72 k-points, 576-point k-mesh for the density of states): 27 s on 16 vCPUs (AMD EPYC).", "Together these used 32 vCPU-minutes."]}}